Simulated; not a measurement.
{"formula": "ZrMnAl5", "space_group": "P4/mmm", "property": "Bader charges", "method": {"name": "r²SCAN, with Bader's analysis of the density", "program": "our DFT code", "known_error": "In our tests on over 100 crystals, our DFT code's and VASP's mean charges of an element differed by 0.01 e in the median, and by about 0.3 e at most, in perchlorates, where our DFT code's match a calculation with all the electrons."}, "notes": ["Sites are numbered by element in the order of the structure's list, and are given only where an element's atoms differ by 0.05 e or more.", "A Bader charge is not an oxidation state: in a salt it's usually smaller, and in an alloy it also counts how the atoms share the space.", "Our own script averages the atoms' charges, and gives any maximum of the density on a bond between two like atoms of a non-metal or metalloid to those atoms.", "Electrons between the atoms, as in an electride, count as an atom's unless the density has a maximum there.", "The remaining notes are on the crystal's structure and ground state.", "r²SCAN can give a metal moments that are too large, or that the real one lacks, and can choose the wrong order."], "caution": "The crystal's structure or ground state is in some doubt; see the notes after the results.", "structure": {"cell": {"a": 4.174, "c": 6.737}, "sites": [["Zr", "1a", 0, 0, 0], ["Mn", "1b", 0, 0, 0.5], ["Al", "1c", 0.5, 0.5, 0], ["Al", "4i", 0, 0.5, 0.3038]], "relaxed_in": "r²SCAN", "starting_structure": "a calculated one from the Open Quantum Materials Database"}, "values": {"mean_charges_e": {"Zr": 1.04, "Mn": -2.73, "Al": 0.34}, "charges_of_unlike_sites_e": {"Al1": -0.5, "Al2": 0.55}, "mean_basin_volumes_Å3": {"Zr": 16.1, "Mn": 25.6, "Al": 15.1}}, "ground_state": {"method": "r²SCAN", "program": "our DFT code", "energy_above_hull_meV_per_atom": 66, "magnetic_order": "antiferromagnetic"}, "notes_on_the_results": {"notes": ["The remaining notes are on the crystal's structure and ground state.", "Against the structure on which the magnetic orders were first compared, the lowest one's relaxation strains the crystal by up to 1.9%."]}, "run_times": {"this_property": ["Our DFT code, r²SCAN single point with Bader charges (14 atoms, 400 k-points, spin-polarised): 29 s on 16 vCPUs (AMD EPYC)."]}}